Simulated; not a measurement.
{"material": "amorphous Ta₅₁Te₄₉ oxide", "family": "optical oxide films and glasses", "design": {"base": "Ta", "second": "Te", "second_percent": 49, "third": null, "third_percent": 0, "fourth": null, "fourth_percent": 0}, "nominal_atomic_percent": {"O": 69.28, "Ta": 15.67, "Te": 15.05}, "method": "One cell of this glass, which learned potentials quenched from the melt and DFT then relaxed. One cell's values scatter about the glass's. Springs kept the hot anions from pairing. So fast a quench leaves more disorder than a real glass has, and the composition may really crystallise or unmix. VASP then calculated the cells in r²SCAN+rVV10 at one k-point, without spin. A learned potential proposes how the ions follow a strain or a field, and directions in which it slides are pinned. That can leave one cell's modulus a fifth too high. The moduli are Voigt's averages, an upper bound. Neighbours are counted within 1.32 times the cation's usual distance to its three nearest anions, and their means are over the cations. The mean bond length averages each kind of bond's median. The formation energy is from the elements' crystals and molecules, with no correction. The electrons' responses are plain r²SCAN's. The spectrum is of independent electrons on a finer mesh, with the empty bands raised by HSE06's shift. Tauc's line is fitted where α is 30,000 to 200,000 per cm, and no gap is given where it ends well below the cells' lowest transitions. The index is at 633 nm, from ε∞ in a finite field, with that spectrum's dispersion.", "check_against_measurements": {"summary": "Against measurements on dense films and bulk glasses of oxides and oxynitrides, this method's mean error, and its root-mean-square error in a change, were: density 1% low and 5% (45 cases); Young's modulus 18% low and 21% (29 cases); index 1% high and 3% (34 cases); dielectric constant κ 3% low and 37% (76 cases); Tauc gap 13% low and 23% (31 cases, and 1 with no value). Over amorphous materials of all sorts, they were 1% high and 2% for 50 bond lengths, and 1% high and 13% for 53 coordination numbers. No formation energy or thermal conductivity was compared.", "properties": {"density": {"bar": "met", "least_change_taken_as_resolved": "12%"}, "Young's modulus": {"bar": "missed, with an error in a change of 21% (23% among films), against a bar of 11% and 64% for predicting no change", "least_change_taken_as_resolved": "26%"}, "refractive index": {"bar": "missed, with an error in a change of 4.1% among films, against a bar of 3.5% and 19% for predicting no change", "least_change_taken_as_resolved": "7%"}, "dielectric constant κ": {"bar": "missed, with an error in a change of 37% (45% among films), against a bar of 15% and 90% for predicting no change", "least_change_taken_as_resolved": "57%"}, "Tauc gap": {"bar": "missed, with an error in a change of 23%, against a bar of 9% and 39% for predicting no change", "least_change_taken_as_resolved": "26%"}, "mean bond length": {"bar": "missed, with an error in a change of 2.7% among films, against a bar of 2% and 22% for predicting no change", "least_change_taken_as_resolved": "4%"}, "mean coordination number": {"bar": "missed, with an error in a change of 13% (15% among films), against a bar of 10% and 69% for predicting no change", "least_change_taken_as_resolved": "17%"}}}, "atoms_in_the_cell": {"O": 72, "Ta": 16, "Te": 16}, "density_g_per_cm3": 6.49, "youngs_modulus_gpa": 75.566, "mean_coordination": 4.75, "mean_bond_length_angstrom": 1.949, "formation_energy_ev_per_atom": -2.155, "static_dielectric_constant": 22.903, "refractive_index": 2.142, "tauc_gap_ev": 3.855, "bulk_modulus_gpa": 44.395, "shear_modulus_gpa": 31.063, "electronic_dielectric_constant": 4.359, "hse06_gap_between_levels_at_gamma_ev": 3.837, "failures": [], "structure_from_the_learned_potential": {"cubic_cell_side_angstrom": 11.58, "positions_angstrom": {"O": [[9.338, 6.532, 9.549], [10.275, 8.146, 11.571], [8.254, 0.963, 2.304], [0.727, 11.393, 9.39], [7.804, 9.866, 7.874], [5.353, 8.686, 7.475], [7.892, 0.747, 5.186], [1.456, 3.888, 6.876], [0.588, 1.808, 5.458], [1.88, 7.996, 4.835], [8.492, 9.743, 4.692], [2.137, 10.348, 0.087], [9.037, 0.59, 8.937], [5.967, 9.232, 10.173], [4.043, 4.292, 5.089], [2.24, 0.608, 3.635], [8.452, 2.037, 10.995], [1.513, 4.08, 11.437], [4.237, 0.245, 1.535], [3.076, 5.663, 1.495], [9.913, 9.63, 9.719], [1.58, 9.586, 6.951], [5.337, 6.35, 6.066], [2.778, 1.187, 10.799], [8.529, 3.745, 8.63], [1.816, 6.729, 7.504], [9.237, 9.613, 2.056], [6.852, 4.117, 5.753], [5.26, 4.761, 2.555], [3.025, 5.954, 10.065], [11.306, 5.047, 1.253], [10.99, 9.115, 5.518], [11.491, 6.354, 5.446], [10.805, 2.279, 7.848], [6.07, 11.025, 3.503], [0.902, 6.68, 2.644], [11.267, 1.733, 10.55], [0.413, 6.315, 10.421], [7.59, 4.415, 0.507], [3.608, 4.675, 8.041], [1.887, 3.471, 3.498], [9.942, 2.841, 1.538], [3.534, 9.84, 3.636], [3.555, 2.85, 1.437], [9.173, 5.175, 4.926], [0.918, 1.699, 1.107], [7.705, 3.302, 3.205], [10.327, 3.935, 10.503], [10.928, 7.896, 7.869], [3.643, 10.167, 9.052], [10.056, 7.582, 3.535], [6.762, 6.988, 1.678], [8.912, 5.59, 2.443], [1.569, 7.799, 0.517], [5.455, 0.222, 10.773], [4.422, 7.126, 3.498], [2.72, 0.761, 7.561], [6.153, 2.091, 0.958], [10.336, 11.498, 3.856], [5.988, 5.043, 8.448], [4.224, 8.236, 0.931], [5.337, 5.915, 11.348], [11.083, 11.026, 0.418], [4.663, 3.224, 10.441], [4.537, 2.045, 3.753], [1.135, 8.82, 9.65], [10.754, 5.009, 7.724], [4.338, 0.126, 5.504], [7.943, 10.655, 11.384], [0.421, 9.538, 2.978], [4.916, 2.526, 6.982], [6.277, 8.591, 4.729]], "Ta": [[9.652, 2.408, 9.522], [4.721, 4.98, 9.866], [4.173, 11.531, 3.402], [1.099, 0.401, 11.245], [4.802, 6.594, 1.633], [11.023, 7.762, 9.778], [5.214, 4.496, 6.62], [11.383, 3.247, 0.363], [7.931, 2.589, 1.156], [4.365, 1.772, 0.178], [10.215, 9.508, 3.833], [2.063, 10.743, 8.268], [3.874, 3.671, 3.196], [9.655, 9.91, 0.308], [1.34, 5.824, 0.634], [0.625, 7.872, 6.352]], "Te": [[5.684, 10.167, 8.464], [1.934, 8.386, 2.964], [8.229, 6.155, 0.789], [6.092, 10.36, 0.184], [9.524, 10.565, 8.101], [3.475, 1.72, 6.057], [8.955, 5.506, 8.006], [6.854, 10.503, 5.168], [9.111, 1.413, 3.921], [1.801, 5.148, 8.543], [10.799, 5.861, 3.688], [0.856, 1.841, 3.516], [7.487, 4.993, 4.057], [2.727, 8.687, 10.902], [11.283, 3.403, 6.412], [4.608, 7.914, 5.276]]}}, "structure_relaxed_by_dft": {"cubic_cell_side_angstrom": 11.592, "positions_angstrom": {"O": [[9.4, 6.578, 9.544], [10.306, 8.171, 11.562], [8.27, 0.971, 2.299], [0.728, 11.46, 9.403], [7.847, 9.92, 7.912], [5.443, 8.627, 7.505], [7.863, 0.67, 5.147], [1.454, 3.893, 6.883], [0.578, 1.838, 5.446], [1.909, 8.019, 4.847], [8.475, 9.703, 4.649], [2.191, 10.394, 0.069], [9.078, 0.61, 8.96], [5.996, 9.231, 10.211], [4.043, 4.223, 5.121], [2.244, 0.645, 3.648], [8.494, 2.091, 11.009], [1.496, 4.162, 11.559], [4.248, 0.282, 1.558], [3.031, 5.782, 1.448], [9.986, 9.683, 9.703], [1.525, 9.57, 6.947], [5.403, 6.266, 6.031], [2.789, 1.228, 10.803], [8.558, 3.798, 8.639], [1.812, 6.701, 7.478], [9.266, 9.616, 2.027], [6.866, 4.003, 5.785], [5.179, 4.798, 2.566], [3.061, 5.979, 9.992], [11.158, 5.143, 1.17], [10.972, 9.07, 5.498], [11.522, 6.338, 5.392], [10.825, 2.319, 7.84], [6.032, 10.949, 3.527], [0.863, 6.651, 2.649], [11.28, 1.765, 10.573], [0.465, 6.375, 10.413], [7.605, 4.454, 0.538], [3.624, 4.643, 8.034], [1.868, 3.455, 3.465], [9.96, 2.873, 1.56], [3.395, 9.884, 3.61], [3.581, 2.875, 1.428], [9.157, 5.173, 4.995], [0.914, 1.744, 1.104], [7.711, 3.298, 3.228], [10.392, 3.973, 10.455], [10.958, 7.916, 7.857], [3.7, 10.066, 9.044], [10.095, 7.58, 3.474], [6.742, 7.012, 1.671], [8.853, 5.623, 2.515], [1.521, 7.887, 0.511], [5.446, 0.196, 10.803], [4.397, 7.155, 3.517], [2.738, 0.613, 7.634], [6.186, 2.111, 0.907], [10.324, 11.502, 3.846], [6.012, 5.022, 8.437], [4.192, 8.286, 0.952], [5.316, 5.921, 11.38], [11.137, 11.043, 0.43], [4.659, 3.237, 10.436], [4.56, 2.002, 3.715], [1.191, 8.898, 9.606], [10.754, 5.056, 7.697], [4.324, 0.107, 5.513], [7.968, 10.67, 11.358], [0.454, 9.595, 3.042], [4.897, 2.453, 7.044], [6.271, 8.546, 4.75]], "Ta": [[9.673, 2.443, 9.51], [4.746, 4.996, 9.86], [4.177, 11.569, 3.409], [1.103, 0.44, 11.245], [4.778, 6.584, 1.637], [11.054, 7.805, 9.763], [5.226, 4.402, 6.646], [11.382, 3.292, 0.356], [7.959, 2.616, 1.166], [4.383, 1.79, 0.163], [10.217, 9.504, 3.81], [2.028, 10.583, 8.368], [3.85, 3.632, 3.229], [9.695, 9.94, 0.28], [1.235, 5.929, 0.683], [0.615, 7.854, 6.328]], "Te": [[5.677, 10.132, 8.487], [1.994, 8.49, 3.018], [8.237, 6.186, 0.853], [6.141, 10.37, 0.184], [9.551, 10.621, 8.098], [3.429, 1.625, 6.182], [8.975, 5.555, 8.006], [6.853, 10.44, 5.174], [9.094, 1.393, 3.938], [1.829, 5.148, 8.545], [10.824, 5.858, 3.645], [0.838, 1.824, 3.513], [7.494, 4.958, 4.136], [2.783, 8.704, 10.991], [11.302, 3.433, 6.402], [4.638, 7.825, 5.318]]}}, "run_times": ["melt and quench on the learned potential PET-MAD-S 1.6 (with VASP's single points, to correct its pressure), 6 runs (101 to 104 atoms): 7,932 to 11,819 s each on 4 vCPUs (AMD EPYC, Intel Xeon).", "r²SCAN+rVV10 relaxation in VASP, 6 runs (101 to 104 atoms): 480 to 1,740 s each on 16 vCPUs (AMD EPYC, Intel Xeon).", "r²SCAN response to a field in VASP, 4 runs (101 to 104 atoms): 2,056 to 3,101 s each on 16 vCPUs (AMD EPYC).", "r²SCAN+rVV10 force constants in VASP, 4 runs (101 to 104 atoms): 688 to 1,068 s each on 16 vCPUs (AMD EPYC).", "r²SCAN+rVV10 elastic constants in VASP, 6 runs (101 to 104 atoms): 789 to 1,578 s each on 16 vCPUs (AMD EPYC).", "HSE06 levels in VASP, 4 runs (101 to 104 atoms): 231 to 328 s each on 16 vCPUs (AMD EPYC, Intel Xeon).", "r²SCAN optical spectrum in VASP, 4 runs (101 to 104 atoms): 528 to 1,117 s each on 16 vCPUs (AMD EPYC, Intel Xeon)."]}